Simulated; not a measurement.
{"formula": "Na2Se", "space_group": "Fm-3m", "property": "the band gap in LAK, TASK, mTASK or HLE17, semilocal stand-ins for a hybrid", "method": {"name": "a meta-GGA made for gaps, starting from the crystal as relaxed in r²SCAN+rVV10", "program": "VASP 6.6.1", "settings": {"functional": "LAK"}, "run_in": "LAK", "in_general": "Each meta-GGA is self-consistent on the ground state's structure and magnetic order, without spin–orbit coupling. In our tests against measured gaps, mean errors for s–p semiconductors and wide-gap insulators were: TASK +0.1 and −0.5 eV, mTASK +0.4 and +0.5, LAK −0.2 and −2.4, HLE17 −0.3 and −1.7, and r²SCAN −0.6 and −2.5. All were low for oxides with empty d shells, and TASK averaged −0.7 in oxides and fluorides. VASP gives the levels, and our own scripts find the band edges. Any check in GPAW calls Libxc through a wrapper of our own for LAK and HLE17, and makes some of its PAW files afresh."}, "values": {"band_gap_in_LAK_in_eV": 2.96, "excess_of_the_least_direct_gap_over_the_band_gap_in_LAK_in_eV": 0}, "structure": {"cell": {"a": 6.751}, "sites": [["Na", "8c", 0.25, 0.25, 0.25], ["Se", "4a", 0, 0, 0]], "relaxed_in": "r²SCAN+rVV10", "starting_structure": "a measured one from the Crystallography Open Database"}, "notes_on_the_results": {"notes": ["Band gap in LAK, by VASP, on the structure that r²SCAN+rVV10 gave: 2.96 eV, direct, at Γ.", "Band gap in r²SCAN+rVV10 itself, by our DFT code in the ground state: 2.63 eV, direct, at Γ."]}, "run_times": {"this_calculation": ["VASP, LAK ground state and band-edge search (3 atoms, 5×5×5 k-mesh): 39 s on 16 vCPUs (Intel Xeon)."]}}